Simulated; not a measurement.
{"subject": "Diffusion of one Ta adatom on monolayer 1T-HfS₂", "series": ["Adatoms on monolayer 1T-HfS₂, in which the adatom changes", "Ta adatoms on free-standing monolayers, in which the monolayer changes"], "substrate": "The cell has Hf₁₆S₃₂ and one adatom, in 14.53 × 14.53 Å at 60°, and is 18.4 Å high. The sheet is free-standing, with no atom held, and its unstrained r²SCAN+rVV10 lattice constant is 3.634 Å. The clean slab was relaxed in each semilocal method, also from one random shake, which found nothing lower by over 0.02 eV.", "method": {"r²SCAN+rVV10": "Plane-wave PAW in the DFT code, with a cutoff of 450 eV (the middle of a smooth one), 2 × 2 k-points centred on Γ, Gaussian smearing of 0.01 eV extrapolated to zero, and a dipole correction. Spin is collinear, with a free moment. Each site and saddle is converged to 0.03 eV/Å on DFT's own forces, and each saddle's DFT curvature along its path is negative or nearly zero, unless a doubt says otherwise. Forces had an SCF tolerance of 1e-6 eV an atom, which is looser than the default. Each energy had the default, and the program's search for lower electronic states.", "rev-vdW-DF2": "Converged in the same way at its own lattice constant (-0.1%), with a cutoff of 420 eV. Its points began at r²SCAN+rVV10's, and it had no search of its own for other sites or paths.", "PBEsol": "Converged in the same way at its own lattice constant (-1.0%), with a cutoff of 420 eV. Its points began at r²SCAN+rVV10's, and it had no search of its own for other sites or paths.", "HSE06+D3(BJ)": "Single points on r²SCAN+rVV10's structures, at 420 eV, with the search for lower electronic states. D3 has its published weights, under which its coefficients can jump along a path, so the barriers are HSE06's without it. Only each route's highest saddle was repeated.", "search": "The learned potential PET-MAD-S v1.6.0 and then PET-OMat-S v1.0.0, corrected to this case's 24 r²SCAN+rVV10 points, proposed the structures. From 8 unlike places it found 3 sites and traced 2 paths between sites. Exchange with the surface's atoms isn't covered. Every energy here is DFT's, but which sites a saddle joins, and the stability of each point in other directions, rest on that corrected potential.", "left_out": "The energies have no zero-point or thermal part, and no spin–orbit coupling. The cell is neutral, and the surface has no defects but those named."}, "known_errors": ["Against 87 measured barriers on flat faces, mostly of metals, r²SCAN+rVV10's median error is 26% (0.08 eV), more often too high than too low, which misses our mark of 20%. Between cases that share an adatom or a substrate and differ by over 0.1 eV, it has the right order in 169 of 186 pairs, with a mean error of 47% of the mean difference. The measurements have errors too, and those of different laboratories sometimes differ severalfold. Only 9 of them aren't on metals (Ge(001), Si(001), TiO2(110), graphene), and there the median error is 31% (0.09 eV), or 26% in PBEsol.", "Against 26 measured adsorption energies of metal atoms, nearly all on metals, r²SCAN+rVV10's median error is 26% (0.53 eV; always guessing the measured median gives 15%), and it binds too strongly in 21. That misses our mark of 10%.", "A harder search from other starts, begun on another potential, was made for 10 random cases of this sort. It changed 1 of 8 barriers by over 0.03 eV (+0.03 eV), and 1 more had a value in only one of the searches. Rearranged structures are only met by chance, and it met one over 0.1 eV below the usual search's lowest in none of those cases. In one its lowest site was 0.4 eV (15%) higher.", "In 5 random cases on sheets, a wider cell changed barriers by a mean of 0.01 eV (2% of their mean size) and at most 0.02 eV, and adsorption energies by a mean of 0.03 eV (1% of their mean size) and at most 0.08 eV. In 1 case the larger cell gave no barrier."], "meanings": "An adsorption energy is from the clean slab and the free atom, and is negative where the atom binds. A barrier for hopping is the highest saddle on the lowest route that was found from the adatom's lowest site to a copy of it, less that site's energy. A structure counts as rearranged, and not as a site, if an atom of the slab has left its place, or if the adatom lies over 2 Å below where it would touch the slab from above (by covalent radii).", "doubts": ["Some of these results are doubtful; see the notes after them."], "energies_eV": {"barrier for hopping, in the easiest direction": {"r²SCAN+rVV10": 1.101, "rev-vdW-DF2": 0.963, "PBEsol": 1.022, "HSE06": 1.092}, "adsorption energy": {"r²SCAN+rVV10": -5.179, "rev-vdW-DF2": -5.473, "PBEsol": -6.349, "HSE06+D3(BJ)": -5.201}}, "agreement_between_methods": ["The barrier for hopping spans 0.138 eV among these 4 methods, or 13% of their mean size.", "The adsorption energy spans 1.170 eV among these 4 methods, or 21% of their mean size.", "They agree on the sign of each energy that more than one of them gives."], "rates_per_second": {"about": "At 25, 100, 250 and 400 °C, for crossing one copy of that saddle from the site that its barrier counts from, by transition-state theory with no tunnelling or recrossing. Every method takes r²SCAN+rVV10's prefactors, which treat the adatom alone, on a held slab, as a quantum harmonic oscillator. The prefactors haven't been checked against measurements, and an error of 0.1 eV in a barrier changes a rate 49-fold at 25 °C and 5.6-fold at 400 °C.", "hopping, in the easiest direction": {"prefactor": "4.1e12, 4.1e12, 4.0e12, 4.0e12 (from vibrations of 4.3, 4.7 and 4.9 THz at the site, and 4.3 and 5.7 THz across the saddle)", "r²SCAN+rVV10": "1.0e-6, 5.5e-3, 1.0e2, 2.3e4", "rev-vdW-DF2": "2.1e-4, 4.0e-1, 2.1e3, 2.5e5", "PBEsol": "2.2e-5, 6.4e-2, 5.8e2, 9.0e4", "HSE06": "1.4e-6, 7.2e-3, 1.2e2, 2.7e4", "fastest_over_slowest": "2.2e2, 73, 21, 11"}}, "routes_in_r²SCAN+rVV10": {"barrier for hopping, in the easiest direction": "Routes of this height span the whole plane. On the corrected potential one of them has 2 moves, of 1.9 and 1.9 Å, and advances by (-1.8, -3.2) Å."}, "sites_and_saddles_in_r²SCAN+rVV10": {"lowest site": {"place": "the site above a chalcogen of the lower plane", "nearest_neighbours_A": "3 S at 2.34, 1 Hf at 2.92, 1 Hf at 3.00, 1 Hf at 3.09", "height_over_the_clean_slab's_outermost_atom_A": 0.79, "most_displaced_atom_of_the_slab": "S, by 0.21 Å", "adatom's_Bader_charge_e": 1.08, "adatom's_Hirshfeld_moment_muB": 0.43, "cell's_moment_muB": 1.0, "highest_filled_and_lowest_empty_level_at_the_sampled_k_points_from_the_vacuum_eV": {"r²SCAN+rVV10": [-5.15, -5.01], "HSE06+D3(BJ)": [-5.29, -4.78]}, "atoms_around_the_adatom_A": "Ta 0.00 0.00 0.00; S -1.98 -1.04 -0.68; S 1.96 -1.07 -0.69; S -0.04 2.24 -0.67; Hf -0.02 -1.95 -2.17; Hf 1.72 1.05 -2.22; Hf -1.79 1.07 -2.28; S -0.01 0.03 -3.78; S -0.02 -4.11 -0.77"}, "saddle of the hop": {"energy_over_the_lowest_site_eV": 1.101, "nearest_neighbours_A": "1 S at 2.29, 1 S at 2.41, 1 Hf at 2.71, 1 S at 2.72, 1 S at 2.77, 1 Hf at 2.91", "height_over_the_clean_slab's_outermost_atom_A": 0.27, "most_displaced_atom_of_the_slab": "S, by 1.13 Å, with its neighbours 1 Ta at 2.29, 1 Hf at 2.56 Å", "adatom's_Bader_charge_e": 1.0, "adatom's_Hirshfeld_moment_muB": 0.27, "cell's_moment_muB": 1.0, "highest_filled_and_lowest_empty_level_at_the_sampled_k_points_from_the_vacuum_eV": {"r²SCAN+rVV10": [-5.13, -4.89], "HSE06+D3(BJ)": [-5.24, -4.68]}, "adatom's_rough_share_of_the_motion_along_the_path": 0.7, "atoms_around_the_adatom_A": "Ta 0.00 0.00 0.00; S -1.34 1.78 0.51; S 1.20 -2.01 -0.59; Hf 1.03 0.19 -2.50; S 2.48 1.03 -0.44; S -2.13 -1.76 -0.16; Hf -2.36 0.26 -1.68; Hf -0.68 -2.97 -2.00; Hf -0.71 3.28 -1.46; S -0.91 -0.95 -3.54"}, "other site 1": {"energy_over_the_lowest_site_eV": 0.799, "nearest_neighbours_A": "1 S at 2.29, 2 S at 2.40, 1 Hf at 2.66", "height_over_the_clean_slab's_outermost_atom_A": 0.47, "most_displaced_atom_of_the_slab": "S, by 1.00 Å, with its neighbours 1 Ta at 2.29, 2 Hf at 2.62 Å", "adatom's_Bader_charge_e": 1.04, "adatom's_Hirshfeld_moment_muB": 0.63, "cell's_moment_muB": 1.0, "atoms_around_the_adatom_A": "Ta 0.00 0.00 0.00; S 1.97 1.14 0.24; S -0.47 -2.26 -0.66; S -2.19 0.73 -0.66; Hf -0.47 -0.27 -2.61; Hf 3.08 -0.26 -1.67; Hf 1.32 2.80 -1.67; S 3.09 -2.44 -0.39; S -0.56 3.90 -0.39; S 1.56 -1.34 -3.50; S -0.38 2.02 -3.50"}}, "clean_surface": {"band_edges_on_a_Γ_centred_3x3_mesh_from_the_vacuum_eV": {"r²SCAN+rVV10": [-6.71, -5.08], "HSE06+D3(BJ)": [-7.02, -4.89]}, "the_same_at_the_k_points_of_the_adatom's_runs,_which_can_miss_the_edges": {"r²SCAN+rVV10": [-6.71, -5.08], "HSE06+D3(BJ)": [-7.02, -4.89]}}, "free_atom": {"moment_muB": {"r²SCAN+rVV10": 3.0, "rev-vdW-DF2": 3.0, "PBEsol": 3.0, "HSE06+D3(BJ)": 3.0}}, "notes_on_the_results": {"doubts": ["In r²SCAN+rVV10 the other site 1 has partly filled or nearly touching levels, so the energy and moment there may depend on the cell and the k-mesh, and no polaron was sought."]}, "run_times": ["r²SCAN+rVV10 scan of a sheet's lattice constant in the DFT code (3 atoms): 15 s on 8 vCPUs (AMD EPYC).", "r²SCAN+rVV10 relaxation of a clean slab (48 atoms): 100 s on 16 vCPUs (AMD EPYC).", "search for sites and paths on the learned potential PET-MAD-S v1.6.0 (49 atoms): 158 s on 8 vCPUs (AMD EPYC).", "r²SCAN+rVV10 single points that steer the search in the DFT code, 4 runs (49 atoms): 224 to 656 s each on 16 vCPUs (AMD EPYC 9755, Intel Xeon).", "search for sites and paths on the learned potential PET-OMat-S v1.0.0, corrected to the DFT points so far, 3 runs (49 atoms): 84 to 120 s each on 8 vCPUs (AMD EPYC).", "r²SCAN+rVV10 points that settle a minimum, and its search for lower states, in the DFT code, 2 runs (49 atoms): 386 to 442 s each on 16 vCPUs (AMD EPYC).", "r²SCAN+rVV10 points that settle a saddle, and its search for lower states, in the DFT code (49 atoms): 1,227 s on 16 vCPUs (Intel Xeon).", "r²SCAN+rVV10 single point of a clean slab, with the search for lower states, in the DFT code (48 atoms): 96 s on 16 vCPUs (AMD EPYC).", "r²SCAN+rVV10 states of a free atom in the DFT code (1 atoms): 49 s on 8 vCPUs (AMD EPYC).", "r²SCAN+rVV10 single point of a clean slab, for its band edges, in the DFT code (48 atoms): 9 s on one H200.", "r²SCAN+rVV10 single points for the adatom's vibrations in the DFT code, 2 runs (49 atoms): 228 to 251 s each on 16 vCPUs (AMD EPYC).", "rev-vdW-DF2 scan of a sheet's lattice constant in the DFT code (3 atoms): 22 s on 8 vCPUs (AMD EPYC).", "rev-vdW-DF2 relaxation of a clean slab, 2 runs (48 atoms): 21 to 74 s each on 16 vCPUs (AMD EPYC).", "rev-vdW-DF2 single point of a clean slab, with the search for lower states, in the DFT code (48 atoms): 48 s on 16 vCPUs (AMD EPYC).", "rev-vdW-DF2 states of a free atom in the DFT code (1 atoms): 31 s on 8 vCPUs (AMD EPYC).", "rev-vdW-DF2 points that settle a minimum, and its search for lower states, in the DFT code (49 atoms): 420 s on 16 vCPUs (Intel Xeon).", "rev-vdW-DF2 points that settle a saddle, and its search for lower states, in the DFT code (49 atoms): 193 s on 16 vCPUs (AMD EPYC).", "PBEsol scan of a sheet's lattice constant in the DFT code (3 atoms): 12 s on 8 vCPUs (AMD EPYC).", "PBEsol relaxation of a clean slab, 2 runs (48 atoms): 11 to 49 s each on 16 vCPUs (AMD EPYC).", "PBEsol single point of a clean slab, with the search for lower states, in the DFT code (48 atoms): 43 s on 16 vCPUs (AMD EPYC).", "PBEsol states of a free atom in the DFT code (1 atoms): 16 s on 8 vCPUs (AMD EPYC).", "PBEsol points that settle a minimum, and its search for lower states, in the DFT code (49 atoms): 368 s on 16 vCPUs (AMD EPYC).", "PBEsol points that settle a saddle, and its search for lower states, in the DFT code (49 atoms): 232 s on 16 vCPUs (AMD EPYC).", "HSE06+D3(BJ) single point of a clean slab, with the search for lower states, in the DFT code (48 atoms): 32 s on one H200.", "HSE06+D3(BJ) states of a free atom in the DFT code (1 atoms): 51 s on 8 vCPUs (AMD EPYC).", "HSE06+D3(BJ) single point of a clean slab, for its band edges, in the DFT code (48 atoms): 13 s on one H200.", "HSE06+D3(BJ) single points, with the search for lower states, in the DFT code (49 atoms): 96 s on one H100."]}